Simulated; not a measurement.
{"formula": "LaCuAl3", "space_group": "I-4m2", "property": "electric field gradients and quadrupole couplings", "method": {"name": "r²SCAN", "program": "dft", "known_error": "In our tests on 74 crystals, 83 quadrupole couplings of various elements lay typically 10% from the measured ones, and within 25% four times in five, though small ones can be far off."}, "notes": ["The gradients are for atoms at rest. Vzz is the tensor's principal value of largest size. A coupling is the size of eQVzz/h, for the isotope's tabulated quadrupole moment Q (Stone, IAEA, INDC(NDS)-0833, 2021). A site's number counts its element's sites in the structure's order."], "caution": "Some of these results are doubtful; see the notes after them.", "structure": {"cell": {"a": 4.274, "c": 10.908}, "sites": [["La", "2a", 0, 0, 0], ["Cu", "2c", 0, 0.5, 0.25], ["Al", "2d", 0, 0.5, 0.75], ["Al", "4e", 0, 0, 0.3804]], "relaxed_in": "r²SCAN", "starting_structure": "a guess, made by putting other elements into another crystal's structure, and relaxing or resizing it with learned potentials"}, "values": {"sites": {"La": {"Vzz_1e21_V_per_m2": 4.03, "asymmetry": 0.0, "isotope": "139La", "quadrupole_coupling_size_MHz": 20.1, "highest_NQR_line_MHz": 4.3}, "Cu": {"Vzz_1e21_V_per_m2": -2.61, "asymmetry": 0.0, "Vzz_axis": "along c", "isotope": "63Cu", "quadrupole_coupling_size_MHz": 13.9, "highest_NQR_line_MHz": 6.94}, "Al1": {"Vzz_1e21_V_per_m2": -1.69, "asymmetry": 0.0, "isotope": "27Al", "quadrupole_coupling_size_MHz": 6.0, "highest_NQR_line_MHz": 1.8}, "Al2": {"Vzz_1e21_V_per_m2": -0.21, "asymmetry": 0.78, "isotope": "27Al", "quadrupole_coupling_size_MHz": 0.728, "highest_NQR_line_MHz": 0.199}}}, "ground_state": {"method": "r²SCAN", "program": "dft", "energy_above_hull_meV_per_atom": 83, "magnetic_order": "none"}, "notes_on_the_results": {"notes": ["By Löwdin's projections, Cu's d orbitals hold 9.70 electrons, and dxy + dx²−y² − (dxz + dyz)/2 − dz² is +0.01, with z along the axis of Vzz. These counts move charge from anions to cations, so they compare only between sites with like neighbours, and to about 0.03 electron. A positive imbalance makes Vzz more positive, but uneven p orbitals, which aren't counted, often outweigh it.", "At La, Al1 and Al2, a coarser mesh of k-points may change the gradient by up to a quarter, or by 0.04 × 10²¹ V/m² where it is small.", "The remaining notes are on the crystal's structure and ground state.", "The crystal lies 83 meV per atom above another structure of this formula, one from the Materials Project in space group I4mm."]}, "run_times": {"this_property": ["r²SCAN single point with electric field gradients, 2 runs (5 atoms): 30 s (1,944 k-points) and 49 s (4,000 k-points) on 4 vCPUs (Intel Xeon).", "r²SCAN single point (5 atoms, 864 k-points): 19 s on 4 vCPUs (Intel Xeon).", "Together these used 6.5 vCPU-minutes."]}}